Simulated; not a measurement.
{"formula": "Ti5FeNi4", "space_group": "P4/mmm", "property": "Bader charges", "method": {"name": "r²SCAN, with Bader's analysis of the density", "program": "our DFT code", "known_error": "In our tests on over 100 crystals, our DFT code's and VASP's mean charges of an element differed by 0.01 e in the median, and by about 0.3 e at most, in perchlorates, where our DFT code's match a calculation with all the electrons."}, "notes": ["Sites are numbered by element in the order of the structure's list, and are given only where an element's atoms differ by 0.05 e or more.", "A Bader charge is not an oxidation state: in a salt it's usually smaller, and in an alloy it also counts how the atoms share the space.", "Our own script averages the atoms' charges, and gives any maximum of the density on a bond between two like atoms of a non-metal or metalloid to those atoms.", "Electrons between the atoms, as in an electride, count as an atom's unless the density has a maximum there.", "The remaining notes are on the crystal's structure and ground state.", "r²SCAN puts the magnetic metals Cr, Fe and Co too low in energy beside many of their compounds, so one that has been made can seem unstable, most of all where that element is among its competing phases.", "r²SCAN can give a metal moments that are too large, or that the real one lacks, and can choose the wrong order."], "caution": "The crystal's structure or ground state is in some doubt; see the notes after the results.", "values": {"mean_charges_e": {"Ti": 1.29, "Fe": -1.25, "Ni": -1.3}, "charges_of_unlike_sites_e": {"Ti1": 1.35, "Ti2": 1.25, "Ti3": 1.3}, "mean_basin_volumes_Å3": {"Ti": 10.2, "Fe": 15.8, "Ni": 16.7}}, "structure": {"cell": {"a": 2.926, "c": 15.609}, "sites": [["Ti", "1a", 0, 0, 0], ["Ti", "2g", 0, 0, 0.2023], ["Ti", "2g", 0, 0, 0.4048], ["Fe", "1d", 0.5, 0.5, 0.5], ["Ni", "2h", 0.5, 0.5, 0.0904], ["Ni", "2h", 0.5, 0.5, 0.3123]], "relaxed_in": "r²SCAN", "starting_structure": "a calculated one from the Alexandria database"}, "ground_state": {"method": "r²SCAN", "program": "our DFT code", "energy_above_hull_meV_per_atom": 49, "magnetic_order": "antiferromagnetic", "kind_of_order_is_decided_in_this_method": false}, "notes_on_the_results": {"notes": ["The remaining notes are on the crystal's structure and ground state.", "The magnetic order is undecided, since the lowest states are too close to rank with confidence."]}, "run_times": {"this_property": ["Our DFT code, r²SCAN single point with Bader charges (20 atoms, 338 k-points, spin-polarised): 14 min on 16 vCPUs (AMD EPYC)."]}}